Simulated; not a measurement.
{"material": "monolayer Bi₂Te₃ on AuIn₂(111)", "family": "contacts to monolayer semiconductors", "design": {"channel": "Bi2Te3", "contact": "AuIn2", "face": null}, "system": "monolayer Bi₂Te₃ on AuIn₂(111)", "channel": "Bi₂Te₃", "contact": "AuIn₂", "contact_structure": "fluorite", "contact_face": "(111)", "method": "One unstrained sheet on a slab of the contact, relaxed in r²SCAN+rVV10 by our DFT code, with 0.1 eV of Gaussian smearing, from a structure that the learned potential PET-MAD had chosen and relaxed. The Fermi level and the electrostatic potential are from r²SCAN+rVV10 single points in our DFT code. The work of separation is from r²SCAN+rVV10 single points on the whole and its two parts, in our DFT code. The free sheet's HSE06 band edges, from our DFT code, with spin–orbit shifts from HSE06 runs with and without the coupling in our DFT code, are placed by the electrostatic potential at the sheet's innermost atoms. The values are the cells' weighted mean. The check against measurements used spin–orbit shifts from r²SCAN+rVV10 in VASP, and wasn't repeated with the shifts that are used here.", "check_against_measurements": {"summary": "Against published spectra of 18 monolayers on clean conductors (such as those of Bruix et al.), hole barriers were 0.20 eV off (root mean square, and 0.64 at worst), and the change from one channel to another 0.13 eV off, while three monolayer transistors' electron barriers (Xing et al. and Liu et al.) were 0.16 to 0.63 eV under the calculated ones. The change from one contact to another is much less sure: in those spectra it was 0.23 eV off, no better than predicting no change (0.20), and in devices, mostly of thicker flakes that were calculated as one sheet, it was 0.34 eV off against 0.42, a gain that rests on one laboratory's series, with only 5 of 14 large calculated changes measured at half their size or more. One more measured contact gave no result, as its relaxation didn't settle. A later comparison, with one spectrum each of MoSSe, WSSe, PtTe₂, phosphorene, arsenene and PbI₂ (such as that of Sakano et al.), was worse: their hole barriers were 0.38 eV off (0.73 for phosphorene), and a change of channel 0.41 eV, against 0.73 for predicting none. Beyond those, only the dichalcogenides of Mo and W, PtSe₂, InSe and GaSe were compared. The other properties, the metallic compounds and most of the other contacts weren't.", "properties": {"electron barrier": {"bar": "missed, with an error of 0.23 eV in a change of contact in spectra, against 0.20 for predicting no change, though it met the bar in devices and, over all the spectra, for a change of channel", "least_change_taken_as_resolved": "0.45 eV"}, "hole barrier": {"bar": "missed, with an error of 0.23 eV in a change of contact in spectra, against 0.20 for predicting no change, though it met the bar in devices and, over all the spectra, for a change of channel", "least_change_taken_as_resolved": "0.45 eV"}}, "failed": {"a barrier's change between two contacts, against spectra": "an error in a change of 0.23 eV, against a bar of 0.40 and 0.20 for predicting no change, though it beat that against devices"}}, "limits": "This is an ideal, clean and static contact to an undoped sheet, unlike a metal that is evaporated straight onto one. The free sheet's edges are moved rigidly, which leaves out the contact's screening of the gap and the mixing of their states. Barriers read from transistors can be far lower. Only pure Fe, Co and Ni have spin, and no charge density wave is looked for, though a contact's free top layer can relax into one. The sheet can shift one thin slab's work function by up to about 0.3 eV.", "caution": "Some of these results are doubtful; see the notes after them.", "definitions": "The electron barrier is the sheet's conduction edge less the Fermi level, and the hole barrier the Fermi level less its valence edge. The spacing is between the two facing planes of atoms. The work of separation parts the two without letting either relax.", "free_sheet": {"structure": "quintuple layer", "lattice_A": [4.372, 4.372], "ionisation_energy_eV": 5.577, "electron_affinity_eV": 5.139}, "values": {"electron_barrier_eV": -0.865, "hole_barrier_eV": 1.303, "work_function_of_slab_underside_eV": 4.202, "vacuum_level_change_on_adding_sheet_eV": 0.128, "rigid_work_of_separation_J_per_m2": 0.475, "spacing_between_outer_planes_A": 2.723}, "cells": [{"contact_thickness": "9 planes", "contact_strains": [-0.0142, -0.0142], "area_A2": 215.2, "weight": 0.5, "values": {"electron_barrier_eV": -0.86, "hole_barrier_eV": 1.298, "work_function_of_slab_underside_eV": 4.194, "vacuum_level_change_on_adding_sheet_eV": 0.138, "rigid_work_of_separation_J_per_m2": 0.46, "spacing_between_outer_planes_A": 2.73}, "largest_force_eV_per_A": 0.025, "structure_from_learned_potential": {"cell_A": [[-4.372, 15.145, 0.0], [-10.93, -11.359, 0.0], [0.0, 0.0, 34.107]], "symbols": ["Bi", "Bi", "Te", "Te", "Te", "Bi", "Bi", "Te", "Te", "Te", "Bi", "Bi", "Te", "Te", "Te", "Bi", "Bi", "Te", "Te", "Te", "Bi", "Bi", "Te", "Te", "Te", "Bi", "Bi", "Te", "Te", "Te", "Bi", "Bi", "Te", "Te", "Te", "Bi", "Bi", "Te", "Te", "Te", "Bi", "Bi", "Te", "Te", "Te", "Bi", "Bi", "Te", "Te", "Te", "Bi", "Bi", "Te", "Te", "Te", "Bi", "Bi", "Te", "Te", "Te", "Bi", "Bi", "Te", "Te", "Te", "In", "In", "In", "In", "In", "In", "In", "In", "In", "In", "In", "In", "Au", "Au", "Au", "Au", "Au", "Au", "Au", "Au", "Au", "Au", "Au", "Au", "In", "In", "In", "In", "In", "In", "In", "In", "In", "In", "In", "In", "In", "In", "In", "In", "In", "In", "In", "In", "In", "In", "In", "In", "Au", "Au", "Au", "Au", "Au", "Au", "Au", "Au", "Au", "Au", "Au", "Au", "In", "In", "In", "In", "In", "In", "In", "In", "In", "In", "In", "In", "In", "In", "In", "In", "In", "In", "In", "In", "In", "In", "In", "In", "Au", "Au", "Au", "Au", "Au", "Au", "Au", "Au", "Au", "Au", "Au", "Au", "In", "In", "In", "In", "In", "In", "In", "In", "In", "In", "In", "In"], "positions_A": [[-18.443, -0.642, 25.375], [-18.51, 1.823, 21.265], [-16.251, 0.625, 23.262], [-18.465, -0.634, 19.425], [-18.449, 1.881, 27.081], [-20.644, 3.131, 25.364], [-20.682, 5.66, 21.303], [-18.446, 4.387, 23.278], [-20.664, 3.125, 19.506], [-20.634, 5.654, 27.079], [-22.822, 6.904, 25.366], [-22.829, 9.517, 21.252], [-20.65, 8.192, 23.276], [-22.819, 6.91, 19.491], [-22.822, 9.436, 27.08], [-16.252, 3.138, 25.365], [-16.232, 5.625, 21.293], [-14.051, 4.395, 23.263], [-16.262, 3.143, 19.5], [-16.267, 5.665, 27.079], [-18.45, 6.919, 25.343], [-18.434, 9.491, 21.286], [-16.262, 8.198, 23.275], [-18.46, 6.922, 19.572], [-18.462, 9.443, 27.083], [-20.632, 10.715, 25.37], [-20.648, 13.29, 21.232], [-18.461, 12.001, 23.263], [-20.643, 10.735, 19.473], [-20.64, 13.237, 27.095], [-14.076, 6.913, 25.366], [-14.021, 9.416, 21.252], [-11.886, 8.183, 23.254], [-14.064, 6.909, 19.487], [-14.092, 9.446, 27.084], [-16.277, 10.713, 25.371], [-16.27, 13.25, 21.22], [-14.103, 11.97, 23.265], [-16.285, 10.71, 19.472], [-16.273, 13.232, 27.108], [-18.444, 14.503, 25.388], [-18.425, 16.999, 21.229], [-16.265, 15.754, 23.272], [-18.464, 14.522, 19.403], [-18.448, 17.024, 27.104], [-9.7, 6.91, 25.373], [-9.716, 9.437, 21.218], [-7.526, 8.2, 23.249], [-9.693, 6.922, 19.421], [-9.708, 9.446, 27.079], [-11.906, 10.706, 25.376], [-11.958, 13.181, 21.233], [-9.719, 11.959, 23.256], [-11.913, 10.687, 19.413], [-11.896, 13.228, 27.093], [-14.09, 14.486, 25.387], [-14.099, 17.009, 21.231], [-11.917, 15.731, 23.261], [-14.094, 14.471, 19.408], [-14.078, 17.011, 27.103], [-16.256, 18.266, 25.385], [-16.196, 20.778, 21.237], [-14.07, 19.53, 23.262], [-16.24, 18.287, 19.407], [-16.264, 20.804, 27.089], [0.009, 0.038, 16.72], [-2.229, 7.559, 16.753], [-3.281, 3.156, 16.639], [-4.357, -1.275, 16.721], [-5.472, -5.684, 16.844], [-5.495, 10.756, 16.839], [-6.582, 6.314, 16.748], [-7.622, 1.869, 16.73], [-8.743, -2.577, 16.851], [-9.835, -6.929, 16.737], [-10.892, 5.069, 16.847], [-12.02, 0.636, 16.881], [-5.097, 1.254, 15.729], [-7.283, 8.842, 15.768], [-8.384, 4.417, 15.761], [-9.472, -0.004, 15.762], [-10.564, -4.409, 15.76], [-6.195, -3.154, 15.762], [-7.283, -7.577, 15.764], [-12.746, 3.157, 15.76], [-13.844, -1.263, 15.762], [-4.016, 5.684, 15.733], [-11.65, -8.827, 15.728], [-1.812, -1.896, 15.752], [-2.55, 0.631, 14.752], [-4.736, 8.204, 14.752], [-5.829, 3.786, 14.752], [-6.922, -0.631, 14.752], [-8.015, -5.048, 14.752], [-3.643, -3.786, 14.752], [-9.108, 6.942, 14.752], [-10.202, 2.524, 14.752], [-11.294, -1.893, 14.752], [-1.457, 5.048, 14.752], [-9.108, -9.466, 14.752], [-14.574, 1.262, 14.752], [-12.752, 3.155, 12.872], [-10.566, -4.417, 12.872], [-0.729, 2.524, 12.872], [-1.822, -1.893, 12.872], [-7.287, 8.835, 12.872], [-2.915, 10.097, 12.872], [-4.008, 5.68, 12.872], [-5.101, 1.262, 12.872], [-6.194, -3.155, 12.872], [-7.287, -7.573, 12.872], [-8.38, 4.417, 12.872], [-9.473, 0.0, 12.872], [-2.55, 0.631, 11.864], [-4.736, 8.204, 11.864], [-5.829, 3.786, 11.864], [-6.922, -0.631, 11.864], [-8.015, -5.048, 11.864], [-3.643, -3.786, 11.864], [-9.108, 6.942, 11.864], [-10.202, 2.524, 11.864], [-11.294, -1.893, 11.864], [-1.457, 5.048, 11.864], [-9.108, -9.466, 11.864], [-14.574, 1.262, 11.864], [0.0, 0.0, 10.819], [-2.186, 7.573, 10.819], [-3.279, 3.155, 10.819], [-4.372, -1.262, 10.819], [-5.465, -5.68, 10.819], [-5.465, 10.728, 10.819], [-6.558, 6.31, 10.819], [-7.651, 1.893, 10.819], [-8.744, -2.524, 10.819], [-9.837, -6.942, 10.819], [-10.93, 5.048, 10.819], [-12.023, 0.631, 10.819], [-10.202, 2.524, 8.973], [-8.015, -5.048, 8.973], [-13.48, 5.68, 8.973], [-3.643, 12.621, 8.973], [-4.736, 8.204, 8.973], [-11.294, -1.893, 8.973], [-1.457, 5.048, 8.973], [-2.55, 0.631, 8.973], [-3.643, -3.786, 8.973], [-9.108, 6.942, 8.973], [-5.829, 3.786, 8.973], [-6.922, -0.631, 8.973], [0.0, 0.0, 7.896], [-2.186, 7.573, 7.896], [-3.279, 3.155, 7.896], [-4.372, -1.262, 7.896], [-5.465, -5.68, 7.896], [-5.465, 10.728, 7.896], [-6.558, 6.31, 7.896], [-7.651, 1.893, 7.896], [-8.744, -2.524, 7.896], [-9.837, -6.942, 7.896], [-10.93, 5.048, 7.896], [-12.023, 0.631, 7.896], [-12.752, 3.155, 7.0], [-10.566, -4.417, 7.0], [-0.729, 2.524, 7.0], [-1.822, -1.893, 7.0], [-7.287, 8.835, 7.0], [-2.915, 10.097, 7.0], [-4.008, 5.68, 7.0], [-5.101, 1.262, 7.0], [-6.194, -3.155, 7.0], [-7.287, -7.573, 7.0], [-8.38, 4.417, 7.0], [-9.473, 0.0, 7.0]]}, "structure_after_dft": {"cell_A": [[-4.372, 15.145, 0.0], [-10.93, -11.359, 0.0], [0.0, 0.0, 34.107]], "symbols": ["Bi", "Bi", "Te", "Te", "Te", "Bi", "Bi", "Te", "Te", "Te", "Bi", "Bi", "Te", "Te", "Te", "Bi", "Bi", "Te", "Te", "Te", "Bi", "Bi", "Te", "Te", "Te", "Bi", "Bi", "Te", "Te", "Te", "Bi", "Bi", "Te", "Te", "Te", "Bi", "Bi", "Te", "Te", "Te", "Bi", "Bi", "Te", "Te", "Te", "Bi", "Bi", "Te", "Te", "Te", "Bi", "Bi", "Te", "Te", "Te", "Bi", "Bi", "Te", "Te", "Te", "Bi", "Bi", "Te", "Te", "Te", "In", "In", "In", "In", "In", "In", "In", "In", "In", "In", "In", "In", "Au", "Au", "Au", "Au", "Au", "Au", "Au", "Au", "Au", "Au", "Au", "Au", "In", "In", "In", "In", "In", "In", "In", "In", "In", "In", "In", "In", "In", "In", "In", "In", "In", "In", "In", "In", "In", "In", "In", "In", "Au", "Au", "Au", "Au", "Au", "Au", "Au", "Au", "Au", "Au", "Au", "Au", "In", "In", "In", "In", "In", "In", "In", "In", "In", "In", "In", "In", "In", "In", "In", "In", "In", "In", "In", "In", "In", "In", "In", "In", "Au", "Au", "Au", "Au", "Au", "Au", "Au", "Au", "Au", "Au", "Au", "Au", "In", "In", "In", "In", "In", "In", "In", "In", "In", "In", "In", "In"], "positions_A": [[-18.461, -0.632, 25.361], [-18.518, 1.839, 21.287], [-16.264, 0.635, 23.284], [-18.477, -0.627, 19.461], [-18.448, 1.881, 27.088], [-20.647, 3.127, 25.374], [-20.684, 5.66, 21.332], [-18.453, 4.396, 23.339], [-20.672, 3.13, 19.539], [-20.646, 5.646, 27.1], [-22.809, 6.906, 25.377], [-22.814, 9.518, 21.274], [-20.638, 8.183, 23.334], [-22.799, 6.929, 19.524], [-22.816, 9.436, 27.083], [-16.262, 3.151, 25.38], [-16.226, 5.615, 21.328], [-14.055, 4.39, 23.301], [-16.283, 3.144, 19.533], [-16.256, 5.655, 27.099], [-18.455, 6.918, 25.377], [-18.433, 9.499, 21.317], [-16.272, 8.18, 23.333], [-18.449, 6.919, 19.624], [-18.461, 9.458, 27.097], [-20.642, 10.72, 25.373], [-20.645, 13.308, 21.243], [-18.464, 11.994, 23.288], [-20.63, 10.74, 19.512], [-20.628, 13.256, 27.082], [-14.075, 6.912, 25.369], [-14.038, 9.402, 21.273], [-11.889, 8.166, 23.298], [-14.06, 6.887, 19.523], [-14.1, 9.443, 27.085], [-16.289, 10.699, 25.38], [-16.279, 13.25, 21.22], [-14.109, 11.954, 23.277], [-16.279, 10.682, 19.504], [-16.282, 13.241, 27.085], [-18.461, 14.511, 25.379], [-18.421, 17.002, 21.232], [-16.264, 15.751, 23.253], [-18.467, 14.523, 19.418], [-18.434, 17.02, 27.087], [-9.691, 6.916, 25.358], [-9.722, 9.44, 21.24], [-7.52, 8.202, 23.295], [-9.682, 6.923, 19.457], [-9.712, 9.446, 27.068], [-11.913, 10.687, 25.362], [-11.975, 13.182, 21.249], [-9.729, 11.963, 23.303], [-11.916, 10.675, 19.453], [-11.922, 13.223, 27.082], [-14.089, 14.474, 25.38], [-14.091, 17.001, 21.233], [-11.908, 15.733, 23.299], [-14.09, 14.462, 19.423], [-14.082, 16.994, 27.087], [-16.243, 18.276, 25.379], [-16.191, 20.761, 21.248], [-14.056, 19.526, 23.285], [-16.229, 18.277, 19.426], [-16.251, 20.781, 27.08], [0.022, 0.034, 16.721], [-2.229, 7.573, 16.748], [-3.283, 3.155, 16.652], [-4.36, -1.282, 16.71], [-5.467, -5.683, 16.818], [-5.496, 10.749, 16.814], [-6.584, 6.316, 16.734], [-7.633, 1.863, 16.728], [-8.74, -2.574, 16.822], [-9.83, -6.928, 16.724], [-10.893, 5.071, 16.816], [-12.017, 0.638, 16.854], [-5.1, 1.256, 15.708], [-7.287, 8.839, 15.724], [-8.385, 4.41, 15.721], [-9.478, -0.007, 15.722], [-10.571, -4.408, 15.721], [-6.196, -3.158, 15.723], [-7.284, -7.574, 15.725], [-12.744, 3.154, 15.72], [-13.846, -1.256, 15.722], [-4.015, 5.681, 15.71], [-11.656, -8.829, 15.709], [-1.811, -1.894, 15.72], [-2.55, 0.631, 14.75], [-4.736, 8.204, 14.75], [-5.829, 3.786, 14.75], [-6.922, -0.631, 14.75], [-8.015, -5.048, 14.75], [-3.643, -3.786, 14.75], [-9.108, 6.942, 14.75], [-10.202, 2.524, 14.75], [-11.294, -1.893, 14.75], [-1.457, 5.048, 14.75], [-9.108, -9.466, 14.75], [-14.574, 1.262, 14.75], [-12.752, 3.155, 12.859], [-10.566, -4.417, 12.859], [-0.729, 2.524, 12.859], [-1.822, -1.893, 12.859], [-7.287, 8.835, 12.859], [-2.915, 10.097, 12.859], [-4.008, 5.68, 12.859], [-5.101, 1.262, 12.859], [-6.194, -3.155, 12.859], [-7.287, -7.573, 12.859], [-8.38, 4.417, 12.859], [-9.473, 0.0, 12.859], [-2.55, 0.631, 11.854], [-4.736, 8.204, 11.854], [-5.829, 3.786, 11.854], [-6.922, -0.631, 11.854], [-8.015, -5.048, 11.854], [-3.643, -3.786, 11.854], [-9.108, 6.942, 11.854], [-10.202, 2.524, 11.854], [-11.294, -1.893, 11.854], [-1.457, 5.048, 11.854], [-9.108, -9.466, 11.854], [-14.574, 1.262, 11.854], [0.0, 0.0, 10.824], [-2.186, 7.573, 10.824], [-3.279, 3.155, 10.824], [-4.372, -1.262, 10.824], [-5.465, -5.68, 10.824], [-5.465, 10.728, 10.824], [-6.558, 6.31, 10.824], [-7.651, 1.893, 10.824], [-8.744, -2.524, 10.824], [-9.837, -6.942, 10.824], [-10.93, 5.048, 10.824], [-12.023, 0.631, 10.824], [-10.202, 2.524, 8.964], [-8.015, -5.048, 8.964], [-13.48, 5.68, 8.964], [-3.643, 12.621, 8.964], [-4.736, 8.204, 8.964], [-11.294, -1.893, 8.964], [-1.457, 5.048, 8.964], [-2.55, 0.631, 8.964], [-3.643, -3.786, 8.964], [-9.108, 6.942, 8.964], [-5.829, 3.786, 8.964], [-6.922, -0.631, 8.964], [0.0, 0.0, 7.958], [-2.186, 7.573, 7.958], [-3.279, 3.155, 7.958], [-4.372, -1.262, 7.958], [-5.465, -5.68, 7.958], [-5.465, 10.728, 7.958], [-6.558, 6.31, 7.958], [-7.651, 1.893, 7.958], [-8.744, -2.524, 7.958], [-9.837, -6.942, 7.958], [-10.93, 5.048, 7.958], [-12.023, 0.631, 7.958], [-12.752, 3.155, 6.919], [-10.566, -4.417, 6.919], [-0.729, 2.524, 6.919], [-1.822, -1.893, 6.919], [-7.287, 8.835, 6.919], [-2.915, 10.097, 6.919], [-4.008, 5.68, 6.919], [-5.101, 1.262, 6.919], [-6.194, -3.155, 6.919], [-7.287, -7.573, 6.919], [-8.38, 4.417, 6.919], [-9.473, 0.0, 6.919]]}}, {"contact_thickness": "12 planes", "contact_strains": [-0.0142, -0.0142], "area_A2": 215.2, "weight": 0.5, "values": {"electron_barrier_eV": -0.87, "hole_barrier_eV": 1.307, "work_function_of_slab_underside_eV": 4.211, "vacuum_level_change_on_adding_sheet_eV": 0.118, "rigid_work_of_separation_J_per_m2": 0.491, "spacing_between_outer_planes_A": 2.716}, "largest_force_eV_per_A": 0.017, "structure_from_learned_potential": {"cell_A": [[-4.372, 15.145, 0.0], [-10.93, -11.359, 0.0], [0.0, 0.0, 37.996]], "symbols": ["Bi", "Bi", "Te", "Te", "Te", "Bi", "Bi", "Te", "Te", "Te", "Bi", "Bi", "Te", "Te", "Te", "Bi", "Bi", "Te", "Te", "Te", "Bi", "Bi", "Te", "Te", "Te", "Bi", "Bi", "Te", "Te", "Te", "Bi", "Bi", "Te", "Te", "Te", "Bi", "Bi", "Te", "Te", "Te", "Bi", "Bi", "Te", "Te", "Te", "Bi", "Bi", "Te", "Te", "Te", "Bi", "Bi", "Te", "Te", "Te", "Bi", "Bi", "Te", "Te", "Te", "Bi", "Bi", "Te", "Te", "Te", "In", "In", "In", "In", "In", "In", "In", "In", "In", "In", "In", "In", "Au", "Au", "Au", "Au", "Au", "Au", "Au", "Au", "Au", "Au", "Au", "Au", "In", "In", "In", "In", "In", "In", "In", "In", "In", "In", "In", "In", "In", "In", "In", "In", "In", "In", "In", "In", "In", "In", "In", "In", "Au", "Au", "Au", "Au", "Au", "Au", "Au", "Au", "Au", "Au", "Au", "Au", "In", "In", "In", "In", "In", "In", "In", "In", "In", "In", "In", "In", "In", "In", "In", "In", "In", "In", "In", "In", "In", "In", "In", "In", "Au", "Au", "Au", "Au", "Au", "Au", "Au", "Au", "Au", "Au", "Au", "Au", "In", "In", "In", "In", "In", "In", "In", "In", "In", "In", "In", "In", "In", "In", "In", "In", "In", "In", "In", "In", "In", "In", "In", "In", "Au", "Au", "Au", "Au", "Au", "Au", "Au", "Au", "Au", "Au", "Au", "Au", "In", "In", "In", "In", "In", "In", "In", "In", "In", "In", "In", "In"], "positions_A": [[-18.448, -0.638, 29.258], [-18.519, 1.824, 25.15], [-16.255, 0.628, 27.144], [-18.474, -0.63, 23.308], [-18.452, 1.885, 30.962], [-20.652, 3.128, 29.246], [-20.69, 5.658, 25.189], [-18.452, 4.387, 27.165], [-20.673, 3.125, 23.39], [-20.637, 5.65, 30.961], [-22.826, 6.898, 29.25], [-22.831, 9.519, 25.135], [-20.656, 8.191, 27.163], [-22.823, 6.909, 23.375], [-22.825, 9.432, 30.962], [-16.253, 3.142, 29.249], [-16.236, 5.624, 25.179], [-14.052, 4.394, 27.146], [-16.268, 3.144, 23.384], [-16.271, 5.668, 30.961], [-18.456, 6.919, 29.223], [-18.44, 9.493, 25.172], [-16.268, 8.198, 27.161], [-18.466, 6.922, 23.459], [-18.472, 9.443, 30.966], [-20.639, 10.718, 29.253], [-20.656, 13.295, 25.115], [-18.469, 12.005, 27.146], [-20.646, 10.738, 23.356], [-20.648, 13.24, 30.981], [-14.078, 6.912, 29.248], [-14.027, 9.412, 25.137], [-11.89, 8.181, 27.138], [-14.068, 6.906, 23.371], [-14.102, 9.445, 30.967], [-16.289, 10.714, 29.256], [-16.278, 13.25, 25.102], [-14.112, 11.969, 27.147], [-16.292, 10.708, 23.356], [-16.282, 13.232, 30.996], [-18.451, 14.506, 29.276], [-18.429, 17.0, 25.112], [-16.271, 15.753, 27.156], [-18.472, 14.523, 23.284], [-18.451, 17.027, 30.992], [-9.702, 6.908, 29.255], [-9.722, 9.437, 25.101], [-7.532, 8.202, 27.131], [-9.695, 6.922, 23.303], [-9.714, 9.446, 30.958], [-11.916, 10.703, 29.259], [-11.968, 13.176, 25.116], [-9.727, 11.958, 27.139], [-11.922, 10.683, 23.296], [-11.902, 13.224, 30.979], [-14.098, 14.482, 29.275], [-14.104, 17.007, 25.114], [-11.926, 15.726, 27.145], [-14.101, 14.469, 23.289], [-14.081, 17.008, 30.991], [-16.256, 18.265, 29.272], [-16.197, 20.777, 25.12], [-14.072, 19.528, 27.144], [-16.242, 18.287, 23.289], [-16.265, 20.805, 30.973], [0.01, 0.036, 20.608], [-2.228, 7.56, 20.639], [-3.28, 3.155, 20.528], [-4.359, -1.275, 20.61], [-5.471, -5.683, 20.733], [-5.493, 10.757, 20.724], [-6.581, 6.315, 20.635], [-7.624, 1.869, 20.618], [-8.744, -2.577, 20.735], [-9.834, -6.931, 20.625], [-10.892, 5.068, 20.732], [-12.018, 0.635, 20.771], [-5.097, 1.254, 19.619], [-7.283, 8.842, 19.658], [-8.383, 4.417, 19.65], [-9.472, -0.006, 19.651], [-10.564, -4.411, 19.649], [-6.194, -3.155, 19.651], [-7.282, -7.577, 19.654], [-12.745, 3.156, 19.648], [-13.842, -1.262, 19.65], [-4.016, 5.683, 19.623], [-11.65, -8.828, 19.619], [-1.813, -1.896, 19.641], [-2.55, 0.631, 18.648], [-4.736, 8.204, 18.648], [-5.829, 3.786, 18.648], [-6.922, -0.631, 18.648], [-8.015, -5.048, 18.648], [-3.643, -3.786, 18.648], [-9.108, 6.942, 18.648], [-10.202, 2.524, 18.648], [-11.294, -1.893, 18.648], [-1.457, 5.048, 18.648], [-9.108, -9.466, 18.648], [-14.574, 1.262, 18.648], [-12.752, 3.155, 16.756], [-10.566, -4.417, 16.756], [-0.729, 2.524, 16.756], [-1.822, -1.893, 16.756], [-7.287, 8.835, 16.756], [-2.915, 10.097, 16.756], [-4.008, 5.68, 16.756], [-5.101, 1.262, 16.756], [-6.194, -3.155, 16.756], [-7.287, -7.573, 16.756], [-8.38, 4.417, 16.756], [-9.473, 0.0, 16.756], [-2.55, 0.631, 15.767], [-4.736, 8.204, 15.767], [-5.829, 3.786, 15.767], [-6.922, -0.631, 15.767], [-8.015, -5.048, 15.767], [-3.643, -3.786, 15.767], [-9.108, 6.942, 15.767], [-10.202, 2.524, 15.767], [-11.294, -1.893, 15.767], [-1.457, 5.048, 15.767], [-9.108, -9.466, 15.767], [-14.574, 1.262, 15.767], [0.0, 0.0, 14.722], [-2.186, 7.573, 14.722], [-3.279, 3.155, 14.722], [-4.372, -1.262, 14.722], [-5.465, -5.68, 14.722], [-5.465, 10.728, 14.722], [-6.558, 6.31, 14.722], [-7.651, 1.893, 14.722], [-8.744, -2.524, 14.722], [-9.837, -6.942, 14.722], [-10.93, 5.048, 14.722], [-12.023, 0.631, 14.722], [-10.202, 2.524, 12.893], [-8.015, -5.048, 12.893], [-13.48, 5.68, 12.893], [-3.643, 12.621, 12.893], [-4.736, 8.204, 12.893], [-11.294, -1.893, 12.893], [-1.457, 5.048, 12.893], [-2.55, 0.631, 12.893], [-3.643, -3.786, 12.893], [-9.108, 6.942, 12.893], [-5.829, 3.786, 12.893], [-6.922, -0.631, 12.893], [0.0, 0.0, 11.858], [-2.186, 7.573, 11.858], [-3.279, 3.155, 11.858], [-4.372, -1.262, 11.858], [-5.465, -5.68, 11.858], [-5.465, 10.728, 11.858], [-6.558, 6.31, 11.858], [-7.651, 1.893, 11.858], [-8.744, -2.524, 11.858], [-9.837, -6.942, 11.858], [-10.93, 5.048, 11.858], [-12.023, 0.631, 11.858], [-12.752, 3.155, 10.831], [-10.566, -4.417, 10.831], [-0.729, 2.524, 10.831], [-1.822, -1.893, 10.831], [-7.287, 8.835, 10.831], [-2.915, 10.097, 10.831], [-4.008, 5.68, 10.831], [-5.101, 1.262, 10.831], [-6.194, -3.155, 10.831], [-7.287, -7.573, 10.831], [-8.38, 4.417, 10.831], [-9.473, 0.0, 10.831], [-7.651, 1.893, 8.975], [-5.465, -5.68, 8.975], [-10.93, 5.048, 8.975], [-12.023, 0.631, 8.975], [-2.186, 7.573, 8.975], [-8.744, -2.524, 8.975], [-9.837, -6.942, 8.975], [0.0, 0.0, 8.975], [-5.465, 10.728, 8.975], [-6.558, 6.31, 8.975], [-3.279, 3.155, 8.975], [-4.372, -1.262, 8.975], [-12.752, 3.155, 7.897], [-10.566, -4.417, 7.897], [-0.729, 2.524, 7.897], [-1.822, -1.893, 7.897], [-7.287, 8.835, 7.897], [-2.915, 10.097, 7.897], [-4.008, 5.68, 7.897], [-5.101, 1.262, 7.897], [-6.194, -3.155, 7.897], [-7.287, -7.573, 7.897], [-8.38, 4.417, 7.897], [-9.473, 0.0, 7.897], [-10.202, 2.524, 7.0], [-8.015, -5.048, 7.0], [-13.48, 5.68, 7.0], [-3.643, 12.621, 7.0], [-4.736, 8.204, 7.0], [-11.294, -1.893, 7.0], [-1.457, 5.048, 7.0], [-2.55, 0.631, 7.0], [-3.643, -3.786, 7.0], [-9.108, 6.942, 7.0], [-5.829, 3.786, 7.0], [-6.922, -0.631, 7.0]]}, "structure_after_dft": {"cell_A": [[-4.372, 15.145, 0.0], [-10.93, -11.359, 0.0], [0.0, 0.0, 37.996]], "symbols": ["Bi", "Bi", "Te", "Te", "Te", "Bi", "Bi", "Te", "Te", "Te", "Bi", "Bi", "Te", "Te", "Te", "Bi", "Bi", "Te", "Te", "Te", "Bi", "Bi", "Te", "Te", "Te", "Bi", "Bi", "Te", "Te", "Te", "Bi", "Bi", "Te", "Te", "Te", "Bi", "Bi", "Te", "Te", "Te", "Bi", "Bi", "Te", "Te", "Te", "Bi", "Bi", "Te", "Te", "Te", "Bi", "Bi", "Te", "Te", "Te", "Bi", "Bi", "Te", "Te", "Te", "Bi", "Bi", "Te", "Te", "Te", "In", "In", "In", "In", "In", "In", "In", "In", "In", "In", "In", "In", "Au", "Au", "Au", "Au", "Au", "Au", "Au", "Au", "Au", "Au", "Au", "Au", "In", "In", "In", "In", "In", "In", "In", "In", "In", "In", "In", "In", "In", "In", "In", "In", "In", "In", "In", "In", "In", "In", "In", "In", "Au", "Au", "Au", "Au", "Au", "Au", "Au", "Au", "Au", "Au", "Au", "Au", "In", "In", "In", "In", "In", "In", "In", "In", "In", "In", "In", "In", "In", "In", "In", "In", "In", "In", "In", "In", "In", "In", "In", "In", "Au", "Au", "Au", "Au", "Au", "Au", "Au", "Au", "Au", "Au", "Au", "Au", "In", "In", "In", "In", "In", "In", "In", "In", "In", "In", "In", "In", "In", "In", "In", "In", "In", "In", "In", "In", "In", "In", "In", "In", "Au", "Au", "Au", "Au", "Au", "Au", "Au", "Au", "Au", "Au", "Au", "Au", "In", "In", "In", "In", "In", "In", "In", "In", "In", "In", "In", "In"], "positions_A": [[-18.463, -0.63, 29.189], [-18.524, 1.836, 25.118], [-16.265, 0.63, 27.112], [-18.478, -0.627, 23.29], [-18.453, 1.879, 30.915], [-20.65, 3.126, 29.199], [-20.689, 5.655, 25.158], [-18.452, 4.396, 27.167], [-20.67, 3.123, 23.364], [-20.653, 5.648, 30.926], [-22.814, 6.902, 29.207], [-22.822, 9.52, 25.106], [-20.648, 8.177, 27.163], [-22.808, 6.912, 23.353], [-22.824, 9.436, 30.911], [-16.265, 3.154, 29.21], [-16.227, 5.62, 25.155], [-14.063, 4.394, 27.131], [-16.273, 3.152, 23.361], [-16.262, 5.655, 30.925], [-18.46, 6.918, 29.201], [-18.445, 9.501, 25.145], [-16.28, 8.186, 27.162], [-18.457, 6.92, 23.447], [-18.465, 9.458, 30.924], [-20.651, 10.718, 29.199], [-20.651, 13.313, 25.075], [-18.471, 11.991, 27.12], [-20.645, 10.737, 23.339], [-20.637, 13.251, 30.911], [-14.08, 6.915, 29.195], [-14.042, 9.404, 25.104], [-11.898, 8.172, 27.127], [-14.066, 6.898, 23.349], [-14.103, 9.445, 30.913], [-16.299, 10.7, 29.211], [-16.288, 13.254, 25.056], [-14.112, 11.96, 27.106], [-16.298, 10.692, 23.335], [-16.286, 13.241, 30.919], [-18.466, 14.512, 29.213], [-18.421, 17.004, 25.066], [-16.27, 15.751, 27.095], [-18.474, 14.53, 23.248], [-18.44, 17.019, 30.92], [-9.697, 6.914, 29.184], [-9.727, 9.441, 25.07], [-7.527, 8.195, 27.123], [-9.689, 6.922, 23.287], [-9.717, 9.446, 30.891], [-11.92, 10.689, 29.19], [-11.983, 13.177, 25.08], [-9.727, 11.965, 27.13], [-11.922, 10.676, 23.282], [-11.922, 13.223, 30.911], [-14.095, 14.473, 29.213], [-14.098, 16.995, 25.067], [-11.912, 15.732, 27.13], [-14.099, 14.455, 23.253], [-14.09, 16.995, 30.92], [-16.249, 18.276, 29.213], [-16.192, 20.761, 25.08], [-14.069, 19.525, 27.112], [-16.228, 18.277, 23.254], [-16.259, 20.786, 30.908], [0.014, 0.021, 20.554], [-2.216, 7.572, 20.582], [-3.282, 3.155, 20.489], [-4.368, -1.278, 20.545], [-5.467, -5.683, 20.67], [-5.492, 10.747, 20.667], [-6.576, 6.317, 20.57], [-7.64, 1.874, 20.562], [-8.742, -2.569, 20.675], [-9.829, -6.934, 20.561], [-10.898, 5.067, 20.67], [-12.018, 0.638, 20.711], [-5.103, 1.26, 19.57], [-7.288, 8.841, 19.596], [-8.386, 4.417, 19.589], [-9.48, -0.006, 19.594], [-10.564, -4.411, 19.589], [-6.2, -3.16, 19.593], [-7.281, -7.576, 19.597], [-12.745, 3.152, 19.59], [-13.845, -1.256, 19.594], [-4.01, 5.682, 19.573], [-11.656, -8.834, 19.571], [-1.818, -1.899, 19.586], [-2.55, 0.631, 18.635], [-4.736, 8.204, 18.635], [-5.829, 3.786, 18.635], [-6.922, -0.631, 18.635], [-8.015, -5.048, 18.635], [-3.643, -3.786, 18.635], [-9.108, 6.942, 18.635], [-10.202, 2.524, 18.635], [-11.294, -1.893, 18.635], [-1.457, 5.048, 18.635], [-9.108, -9.466, 18.635], [-14.574, 1.262, 18.635], [-12.752, 3.155, 16.749], [-10.566, -4.417, 16.749], [-0.729, 2.524, 16.749], [-1.822, -1.893, 16.749], [-7.287, 8.835, 16.749], [-2.915, 10.097, 16.749], [-4.008, 5.68, 16.749], [-5.101, 1.262, 16.749], [-6.194, -3.155, 16.749], [-7.287, -7.573, 16.749], [-8.38, 4.417, 16.749], [-9.473, 0.0, 16.749], [-2.55, 0.631, 15.759], [-4.736, 8.204, 15.759], [-5.829, 3.786, 15.759], [-6.922, -0.631, 15.759], [-8.015, -5.048, 15.759], [-3.643, -3.786, 15.759], [-9.108, 6.942, 15.759], [-10.202, 2.524, 15.759], [-11.294, -1.893, 15.759], [-1.457, 5.048, 15.759], [-9.108, -9.466, 15.759], [-14.574, 1.262, 15.759], [0.0, 0.0, 14.766], [-2.186, 7.573, 14.766], [-3.279, 3.155, 14.766], [-4.372, -1.262, 14.766], [-5.465, -5.68, 14.766], [-5.465, 10.728, 14.766], [-6.558, 6.31, 14.766], [-7.651, 1.893, 14.766], [-8.744, -2.524, 14.766], [-9.837, -6.942, 14.766], [-10.93, 5.048, 14.766], [-12.023, 0.631, 14.766], [-10.202, 2.524, 12.885], [-8.015, -5.048, 12.885], [-13.48, 5.68, 12.885], [-3.643, 12.621, 12.885], [-4.736, 8.204, 12.885], [-11.294, -1.893, 12.885], [-1.457, 5.048, 12.885], [-2.55, 0.631, 12.885], [-3.643, -3.786, 12.885], [-9.108, 6.942, 12.885], [-5.829, 3.786, 12.885], [-6.922, -0.631, 12.885], [0.0, 0.0, 11.91], [-2.186, 7.573, 11.91], [-3.279, 3.155, 11.91], [-4.372, -1.262, 11.91], [-5.465, -5.68, 11.91], [-5.465, 10.728, 11.91], [-6.558, 6.31, 11.91], [-7.651, 1.893, 11.91], [-8.744, -2.524, 11.91], [-9.837, -6.942, 11.91], [-10.93, 5.048, 11.91], [-12.023, 0.631, 11.91], [-12.752, 3.155, 10.877], [-10.566, -4.417, 10.877], [-0.729, 2.524, 10.877], [-1.822, -1.893, 10.877], [-7.287, 8.835, 10.877], [-2.915, 10.097, 10.877], [-4.008, 5.68, 10.877], [-5.101, 1.262, 10.877], [-6.194, -3.155, 10.877], [-7.287, -7.573, 10.877], [-8.38, 4.417, 10.877], [-9.473, 0.0, 10.877], [-7.651, 1.893, 9.039], [-5.465, -5.68, 9.039], [-10.93, 5.048, 9.039], [-12.023, 0.631, 9.039], [-2.186, 7.573, 9.039], [-8.744, -2.524, 9.039], [-9.837, -6.942, 9.039], [0.0, 0.0, 9.039], [-5.465, 10.728, 9.039], [-6.558, 6.31, 9.039], [-3.279, 3.155, 9.039], [-4.372, -1.262, 9.039], [-12.752, 3.155, 8.025], [-10.566, -4.417, 8.025], [-0.729, 2.524, 8.025], [-1.822, -1.893, 8.025], [-7.287, 8.835, 8.025], [-2.915, 10.097, 8.025], [-4.008, 5.68, 8.025], [-5.101, 1.262, 8.025], [-6.194, -3.155, 8.025], [-7.287, -7.573, 8.025], [-8.38, 4.417, 8.025], [-9.473, 0.0, 8.025], [-10.202, 2.524, 7.015], [-8.015, -5.048, 7.015], [-13.48, 5.68, 7.015], [-3.643, 12.621, 7.015], [-4.736, 8.204, 7.015], [-11.294, -1.893, 7.015], [-1.457, 5.048, 7.015], [-2.55, 0.631, 7.015], [-3.643, -3.786, 7.015], [-9.108, 6.942, 7.015], [-5.829, 3.786, 7.015], [-6.922, -0.631, 7.015]]}}], "notes_on_the_results": {"notes": ["in the slab's own method the sheet's conduction edge lies at −0.08 eV from the Fermi level, so with 0.1 eV of smearing electrons enter that band and hold the Fermi level there; the electron barrier uses HSE06's edge with its spin–orbit shift, which lies at −0.79 eV from that one", "a negative electron barrier means that there is none, and its size is overstated, by up to 0.79 eV, since in the slab's own method, which has no spin–orbit coupling, that band begins to fill so much later", "some of the sheet's atoms lie about a bond's length from the contact's, so mixed states may lie in its gap"]}, "run_times": ["starting structure from the learned potential PET-MAD, 2 runs (173 to 209 atoms): 51 to 69 s each on 16 vCPUs (AMD EPYC).", "r²SCAN+rVV10 relaxation in our DFT code, 2 runs (173 to 209 atoms): 2,483 to 6,954 s each on 60 vCPUs (AMD EPYC, Intel Xeon).", "r²SCAN+rVV10 single point in our DFT code, 2 runs (173 to 209 atoms): 693 to 1,378 s each on 60 vCPUs (AMD EPYC, Intel Xeon).", "r²SCAN+rVV10 single points on the whole and its two parts in our DFT code, 2 runs (173 to 209 atoms): 643 to 886 s each on 60 vCPUs (AMD EPYC, Intel Xeon).", "HSE06 run on the free sheet of Bi₂Te₃ for its spin–orbit shifts, without the coupling, started from r²SCAN, in our DFT code (5 atoms): 61 s on 16 vCPUs (Intel Xeon).", "HSE06 run on the free sheet of Bi₂Te₃ for its spin–orbit shifts, with the coupling, started from r²SCAN, in our DFT code (5 atoms): 1,877 s on 16 vCPUs (Intel Xeon)."]}